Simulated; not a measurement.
{"series": "Wurtzites with 1 La on cation sites, in a cell of 48 formula units, stress-free", "what_changes": "the host", "about": "These values are gathered from the members' own records, and the series may have further members that aren't given here. A pair of members is compared in the methods that have both. The methods disagree on it if two put it in opposite orders, each by more than any stated margin, and it's otherwise too close to tell if one is within that margin. Signs are counted likewise. A percentage is null where the mean size is within the margin. Agreement between methods doesn't show that they're right.", "quantities": [{"quantity": "the rock salt phase's energy over the wurtzite phase's, in meV per formula unit", "methods_and_checks": ["DFT, from structures that the learned potential PET-MAD proposed. Each semilocal functional has its own relaxations, and any other method is a single point on those of r²SCAN+rVV10. Rock salt's cations are always quasi-random. The nearest checks against measurements follow, for r²SCAN+rVV10. The dopant's share past which rock salt is lower than wurtzite, against where it first appears in films: 33% off on 4 values (mark 25%). This missed our marks. It's 49% against 35 to 40% in AlScN, 37% against 58% in ZnMgO, and 19% against 30% in AlCrN."], "members": [{"member": "Al0.75Sc0.25N", "r²SCAN+rVV10": 218.3, "r²SCAN": 261.9, "PBEsol": 130.7, "LDA": 113.7, "HSE06": 221.6}, {"member": "Al0.67Sc0.33N", "r²SCAN+rVV10": 158.8, "r²SCAN": 202.6, "PBEsol": 81.1, "LDA": 62.5, "HSE06": 166.3}, {"member": "Al0.83Sc0.17N", "r²SCAN+rVV10": 273.3, "r²SCAN": 316.1, "PBEsol": 179.7, "LDA": 165.3, "HSE06": 271.5}, {"member": "Ga0.75Sc0.25N", "r²SCAN+rVV10": 485.1, "r²SCAN": 539.5, "PBEsol": 453.8, "LDA": 452.6, "HSE06": 548.1}], "agreement": {"margin": 2.0, "all methods": {"on_each_member's_sign": {"agree": 4, "disagree": 0}, "on_each_pair's_order": {"agree": 6, "disagree": 0}}, "r²SCAN against r²SCAN+rVV10": {"on_each_member's_sign": {"agree": 4, "disagree": 0}, "on_each_pair's_order": {"agree": 6, "disagree": 0}, "mean_difference": 46.1, "mean_absolute_difference_as_percent_of_the_mean_size": 16.3, "mean_absolute_difference_in_changes_between_members_as_percent_of_their_mean_size": 3.4}, "PBEsol against r²SCAN+rVV10": {"on_each_member's_sign": {"agree": 4, "disagree": 0}, "on_each_pair's_order": {"agree": 6, "disagree": 0}, "mean_difference": -72.6, "mean_absolute_difference_as_percent_of_the_mean_size": 25.6, "mean_absolute_difference_in_changes_between_members_as_percent_of_their_mean_size": 19.0}, "LDA against r²SCAN+rVV10": {"on_each_member's_sign": {"agree": 4, "disagree": 0}, "on_each_pair's_order": {"agree": 6, "disagree": 0}, "mean_difference": -85.4, "mean_absolute_difference_as_percent_of_the_mean_size": 30.1, "mean_absolute_difference_in_changes_between_members_as_percent_of_their_mean_size": 22.7}, "HSE06 against r²SCAN+rVV10": {"on_each_member's_sign": {"agree": 4, "disagree": 0}, "on_each_pair's_order": {"agree": 6, "disagree": 0}, "mean_difference": 18.0, "mean_absolute_difference_as_percent_of_the_mean_size": 6.7, "mean_absolute_difference_in_changes_between_members_as_percent_of_their_mean_size": 19.2}}}, {"quantity": "the wurtzite phase's gap, in eV", "methods_and_checks": ["DFT, from structures that the learned potential PET-MAD proposed. Each semilocal functional has its own relaxations, and any other method is a single point on those of r²SCAN+rVV10. The gap counts a defect's level. The nearest checks against measurements follow. The HSE06 gap, against AlScN, AlBN, AlYN and ZnMgO films: 12% off on 13 values (mark 10%); the changes are 39% off; 7 of 8 go the right way. This missed our marks."], "members": [{"member": "Al0.75Sc0.25N", "r²SCAN+rVV10": 3.63, "r²SCAN": 3.66, "PBEsol": 3.17, "LDA": 3.17, "HSE06": 4.51}, {"member": "Al0.67Sc0.33N", "r²SCAN+rVV10": 3.58, "r²SCAN": 3.61, "PBEsol": 3.14, "LDA": 3.13, "HSE06": 4.43}, {"member": "Al0.83Sc0.17N", "r²SCAN+rVV10": 3.76, "r²SCAN": 3.78, "PBEsol": 3.27, "LDA": 3.3, "HSE06": 4.64}, {"member": "Ga0.75Sc0.25N", "r²SCAN+rVV10": 2.72, "r²SCAN": 2.72, "PBEsol": 2.27, "LDA": 2.44, "HSE06": 3.56}], "agreement": {"margin": 0.03, "all methods": {"on_each_member's_sign": {"agree": 4, "disagree": 0}, "on_each_pair's_order": {"agree": 5, "disagree": 0, "too_close_to_tell": 1}}, "r²SCAN against r²SCAN+rVV10": {"on_each_member's_sign": {"agree": 4, "disagree": 0}, "on_each_pair's_order": {"agree": 6, "disagree": 0}, "mean_difference": 0.02, "mean_absolute_difference_as_percent_of_the_mean_size": 0.6, "mean_absolute_difference_in_changes_between_members_as_percent_of_their_mean_size": 3.2}, "PBEsol against r²SCAN+rVV10": {"on_each_member's_sign": {"agree": 4, "disagree": 0}, "on_each_pair's_order": {"agree": 5, "disagree": 0, "too_close_to_tell": 1}, "mean_difference": -0.46, "mean_absolute_difference_as_percent_of_the_mean_size": 13.4, "mean_absolute_difference_in_changes_between_members_as_percent_of_their_mean_size": 5.0}, "LDA against r²SCAN+rVV10": {"on_each_member's_sign": {"agree": 4, "disagree": 0}, "on_each_pair's_order": {"agree": 6, "disagree": 0}, "mean_difference": -0.413, "mean_absolute_difference_as_percent_of_the_mean_size": 12.1, "mean_absolute_difference_in_changes_between_members_as_percent_of_their_mean_size": 17.4}, "HSE06 against r²SCAN+rVV10": {"on_each_member's_sign": {"agree": 4, "disagree": 0}, "on_each_pair's_order": {"agree": 6, "disagree": 0}, "mean_difference": 0.862, "mean_absolute_difference_as_percent_of_the_mean_size": 25.2, "mean_absolute_difference_in_changes_between_members_as_percent_of_their_mean_size": 4.7}}}, {"quantity": "the barrier to uniform reversal by the layered hexagonal structure, in meV per formula unit", "methods_and_checks": ["DFT, from structures that the learned potential PET-MAD proposed. Each semilocal functional has its own relaxations, and any other method is a single point on those of r²SCAN+rVV10. A barrier is its top over the starting state, so it leaves out the larger climb from any lower structure on the way. Barriers have no measured values. The nearest checks against measurements follow, for r²SCAN+rVV10. The steepest slope of a uniform reversal's energy against its polarisation, in stress-free cells, against alloy films' coercive fields: 4.0 times as large on 9 values (mark 50%). This missed our marks. In clamped AlScN it's 6 times. Films switch by nuclei and moving walls. That slope's relative changes, against those of coercive fields: the changes are 39% off; 12 of 14 go the right way. This met our marks."], "members": [{"member": "Al0.75Sc0.25N", "r²SCAN+rVV10": 143.4, "r²SCAN": 152.7, "PBEsol": 106.2, "LDA": 101.7, "HSE06": 140.1}, {"member": "Al0.67Sc0.33N", "r²SCAN+rVV10": 107.5, "r²SCAN": 116.1, "PBEsol": 76.4, "LDA": 71.9, "HSE06": 105.2}, {"member": "Al0.83Sc0.17N", "r²SCAN+rVV10": 172.3, "r²SCAN": 181.7, "PBEsol": 133.3, "LDA": 129.9, "HSE06": 168.0}, {"member": "Ga0.75Sc0.25N", "r²SCAN+rVV10": 270.9, "r²SCAN": 280.9, "PBEsol": 248.0, "LDA": 252.6, "HSE06": 278.0}], "agreement": {"margin": 2.0, "all methods": {"on_each_member's_sign": {"agree": 4, "disagree": 0}, "on_each_pair's_order": {"agree": 6, "disagree": 0}}, "r²SCAN against r²SCAN+rVV10": {"on_each_member's_sign": {"agree": 4, "disagree": 0}, "on_each_pair's_order": {"agree": 6, "disagree": 0}, "mean_difference": 9.32, "mean_absolute_difference_as_percent_of_the_mean_size": 5.4, "mean_absolute_difference_in_changes_between_members_as_percent_of_their_mean_size": 0.8}, "PBEsol against r²SCAN+rVV10": {"on_each_member's_sign": {"agree": 4, "disagree": 0}, "on_each_pair's_order": {"agree": 6, "disagree": 0}, "mean_difference": -32.5, "mean_absolute_difference_as_percent_of_the_mean_size": 18.8, "mean_absolute_difference_in_changes_between_members_as_percent_of_their_mean_size": 10.5}, "LDA against r²SCAN+rVV10": {"on_each_member's_sign": {"agree": 4, "disagree": 0}, "on_each_pair's_order": {"agree": 6, "disagree": 0}, "mean_difference": -34.5, "mean_absolute_difference_as_percent_of_the_mean_size": 19.9, "mean_absolute_difference_in_changes_between_members_as_percent_of_their_mean_size": 15.1}, "HSE06 against r²SCAN+rVV10": {"on_each_member's_sign": {"agree": 4, "disagree": 0}, "on_each_pair's_order": {"agree": 6, "disagree": 0}, "mean_difference": -0.7, "mean_absolute_difference_as_percent_of_the_mean_size": 2.4, "mean_absolute_difference_in_changes_between_members_as_percent_of_their_mean_size": 6.8}}}, {"quantity": "the barrier on the lowest free path found, in meV per formula unit", "methods_and_checks": ["DFT, from structures that the learned potential PET-MAD proposed. Each semilocal functional has its own relaxations, and any other method is a single point on those of r²SCAN+rVV10. A barrier is its top over the starting state, so it leaves out the larger climb from any lower structure on the way. On a free path the rows of atoms needn't reverse in step, so its barrier depends on the cell's size. The main method is r²SCAN+rVV10. The other methods have only the saddle that is highest in the main one. Barriers have no measured values. The nearest checks against measurements follow, for r²SCAN+rVV10. The steepest slope of a uniform reversal's energy against its polarisation, in stress-free cells, against alloy films' coercive fields: 4.0 times as large on 9 values (mark 50%). This missed our marks. In clamped AlScN it's 6 times. Films switch by nuclei and moving walls. That slope's relative changes, against those of coercive fields: the changes are 39% off; 12 of 14 go the right way. This met our marks."]}, {"quantity": "the polarisation that reverses by the layered hexagonal structure, in μC/cm²", "methods_and_checks": ["DFT, from structures that the learned potential PET-MAD proposed. Each semilocal functional has its own relaxations, and any other method is a single point on those of r²SCAN+rVV10. The nearest checks against measurements follow, for r²SCAN+rVV10. The polarisation, against the remanent one of AlScN, AlBN, AlYN, AlGdN, GaScN and ZnMgO films: 7% off on 15 values (mark 10%); the changes are 37% off; 6 of 6 go the right way. This met our marks."], "members": [{"member": "Al0.75Sc0.25N", "r²SCAN+rVV10": 116.7, "r²SCAN": 116.9, "PBEsol": 115.3, "LDA": 116.4}, {"member": "Al0.67Sc0.33N", "r²SCAN+rVV10": 109.4, "r²SCAN": 110.0, "PBEsol": 107.5, "LDA": 107.9}, {"member": "Al0.83Sc0.17N", "r²SCAN+rVV10": 123.0, "r²SCAN": 122.9, "PBEsol": 121.7, "LDA": 123.3}, {"member": "Ga0.75Sc0.25N", "r²SCAN+rVV10": 120.0, "r²SCAN": 119.8, "PBEsol": 120.0, "LDA": 122.1}], "agreement": {"margin": 0.3, "all methods": {"on_each_member's_sign": {"agree": 4, "disagree": 0}, "on_each_pair's_order": {"agree": 6, "disagree": 0}}, "r²SCAN against r²SCAN+rVV10": {"on_each_member's_sign": {"agree": 4, "disagree": 0}, "on_each_pair's_order": {"agree": 6, "disagree": 0}, "mean_difference": 0.125, "mean_absolute_difference_as_percent_of_the_mean_size": 0.2, "mean_absolute_difference_in_changes_between_members_as_percent_of_their_mean_size": 6.1}, "PBEsol against r²SCAN+rVV10": {"on_each_member's_sign": {"agree": 4, "disagree": 0}, "on_each_pair's_order": {"agree": 6, "disagree": 0}, "mean_difference": -1.15, "mean_absolute_difference_as_percent_of_the_mean_size": 1.0, "mean_absolute_difference_in_changes_between_members_as_percent_of_their_mean_size": 13.2}, "LDA against r²SCAN+rVV10": {"on_each_member's_sign": {"agree": 4, "disagree": 0}, "on_each_pair's_order": {"agree": 6, "disagree": 0}, "mean_difference": 0.15, "mean_absolute_difference_as_percent_of_the_mean_size": 0.9, "mean_absolute_difference_in_changes_between_members_as_percent_of_their_mean_size": 25.9}}}]}